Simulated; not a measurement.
{"material": "amorphous Ge₅₇Ba₄₃ oxide", "family": "optical oxide films and glasses", "design": {"base": "Ge", "second": "Ba", "second_percent": 43, "third": null, "third_percent": 0, "fourth": null, "fourth_percent": 0}, "nominal_atomic_percent": {"Ba": 16.73, "Ge": 22.18, "O": 61.09}, "method": "One cell of this glass, which learned potentials quenched from the melt and DFT then relaxed. One cell's values scatter about the glass's. Springs kept the hot anions from pairing. So fast a quench leaves more disorder than a real glass has, and the composition may really crystallise or unmix. VASP then calculated the cells in r²SCAN+rVV10 at one k-point, without spin. A cell counts as relaxed if no force is over 0.15 eV/Å. A learned potential proposes how the ions follow a strain or a field, and directions in which it slides are pinned. That can leave one cell's modulus a fifth too high. The moduli are Voigt's averages, an upper bound. Neighbours are counted within 1.32 times the cation's usual distance to its three nearest anions, and their means are over the cations. The mean bond length averages each kind of bond's median. The formation energy is from the elements' crystals and molecules, whose runs had their own cutoff and k-meshes, with no correction. The electrons' responses are plain r²SCAN's. The spectrum is of independent electrons on a finer mesh, with the empty bands raised by HSE06's shift. Tauc's line is fitted where α is 30,000 to 200,000 per cm, and no gap is given where it ends well below the cells' lowest transitions. The index is at 633 nm, from ε∞ in a finite field, with that spectrum's dispersion.", "check_against_measurements": {"summary": "Against measurements on dense films and bulk glasses of oxides and oxynitrides, this method's mean error, and its root-mean-square error in a change, were: density 1% low and 5% (45 cases); Young's modulus 18% low and 21% (29 cases); index 1% high and 3% (34 cases); dielectric constant κ 3% low and 37% (76 cases); Tauc gap 13% low and 23% (31 cases, and 1 with no value). Over amorphous materials of all sorts, they were 1% high and 2% for 50 bond lengths, and 1% high and 13% for 53 coordination numbers. No formation energy or thermal conductivity was compared.", "properties": {"density": {"bar": "met", "least_change_taken_as_resolved": "12%"}, "Young's modulus": {"bar": "missed, with an error in a change of 21% (23% among films), against a bar of 11% and 64% for predicting no change", "least_change_taken_as_resolved": "26%"}, "refractive index": {"bar": "missed, with an error in a change of 4.1% among films, against a bar of 3.5% and 19% for predicting no change", "least_change_taken_as_resolved": "7%"}, "dielectric constant κ": {"bar": "missed, with an error in a change of 37% (45% among films), against a bar of 15% and 90% for predicting no change", "least_change_taken_as_resolved": "57%"}, "Tauc gap": {"bar": "missed, with an error in a change of 23%, against a bar of 9% and 39% for predicting no change", "least_change_taken_as_resolved": "26%"}, "mean bond length": {"bar": "missed, with an error in a change of 2.7% among films, against a bar of 2% and 22% for predicting no change", "least_change_taken_as_resolved": "4%"}, "mean coordination number": {"bar": "missed, with an error in a change of 13% (15% among films), against a bar of 10% and 69% for predicting no change", "least_change_taken_as_resolved": "17%"}}}, "atoms_in_the_cell": {"Ba": 16, "Ge": 22, "O": 60}, "density_g_per_cm3": 4.834, "youngs_modulus_gpa": 41.384, "mean_coordination": 5.632, "mean_bond_length_angstrom": 2.365, "formation_energy_ev_per_atom": -2.357, "static_dielectric_constant": 11.431, "refractive_index": 1.757, "tauc_gap_ev": 4.597, "bulk_modulus_gpa": 42.989, "shear_modulus_gpa": 15.447, "electronic_dielectric_constant": 3.016, "hse06_gap_between_levels_at_gamma_ev": 4.462, "failures": [], "structure_from_the_learned_potential": {"cubic_cell_side_angstrom": 11.827, "positions_angstrom": {"Ba": [[11.4, 7.57, 1.885], [5.396, 3.083, 1.119], [6.903, 2.438, 8.625], [11.236, 5.205, 9.909], [10.05, 3.764, 2.036], [7.565, 9.54, 7.77], [0.826, 6.449, 5.952], [8.248, 5.484, 5.34], [7.366, 10.868, 0.132], [1.169, 1.489, 0.864], [3.567, 2.725, 5.19], [5.23, 11.271, 3.156], [0.092, 9.728, 9.853], [4.078, 7.152, 0.096], [9.834, 11.595, 2.496], [1.369, 10.768, 6.125]], "Ge": [[3.765, 9.036, 8.716], [2.183, 4.482, 2.389], [5.189, 5.568, 6.413], [0.168, 1.788, 9.054], [7.21, 7.547, 1.469], [2.865, 3.234, 10.092], [10.68, 3.475, 6.776], [9.098, 7.942, 10.857], [2.964, 5.973, 8.655], [7.735, 5.275, 11.241], [4.847, 8.567, 5.737], [7.801, 8.995, 3.997], [2.764, 8.94, 3.579], [1.73, 9.981, 0.917], [11.798, 1.791, 4.611], [3.205, 0.953, 8.238], [3.798, 6.192, 3.765], [9.798, 1.475, 10.636], [10.252, 8.348, 5.111], [4.025, 11.238, 10.935], [9.048, 0.973, 6.039], [7.298, 2.072, 3.492]], "O": [[7.974, 6.729, 10.187], [3.573, 7.331, 5.295], [3.591, 5.266, 7.156], [0.763, 4.929, 1.523], [3.808, 5.273, 2.075], [6.816, 5.908, 0.862], [5.574, 1.98, 3.775], [5.913, 7.17, 6.459], [11.374, 1.728, 2.947], [3.438, 2.483, 11.492], [10.353, 2.727, 9.47], [0.111, 10.535, 1.126], [3.466, 2.709, 8.514], [2.596, 2.829, 2.596], [8.28, 0.052, 7.234], [4.009, 7.316, 9.112], [11.264, 8.859, 6.4], [6.701, 4.042, 10.652], [11.155, 0.435, 9.913], [8.779, 9.452, 10.084], [1.523, 1.22, 4.972], [5.001, 11.725, 0.414], [9.34, 4.886, 11.722], [7.492, 7.389, 3.21], [0.163, 2.491, 7.428], [8.195, 0.955, 10.372], [4.47, 9.626, 10.253], [1.094, 2.938, 10.126], [1.139, 8.535, 3.892], [4.833, 9.393, 7.354], [3.636, 9.807, 4.861], [6.193, 9.371, 4.887], [4.322, 0.347, 9.476], [1.77, 8.367, 0.329], [11.297, 3.455, 5.088], [8.496, 8.376, 5.61], [3.188, 4.971, 10.112], [9.77, 9.283, 3.684], [8.802, 8.044, 0.811], [10.794, 7.601, 10.836], [1.521, 0.579, 8.636], [8.008, 3.645, 3.61], [2.23, 5.323, 4.026], [10.707, 0.595, 5.49], [8.157, 0.883, 4.528], [3.813, 7.724, 2.802], [7.507, 1.361, 1.902], [6.028, 8.612, 0.855], [10.456, 5.087, 7.271], [7.531, 10.223, 2.79], [9.092, 2.666, 6.655], [2.806, 10.248, 2.313], [3.687, 0.552, 6.675], [5.018, 5.219, 4.631], [10.54, 6.742, 4.471], [2.322, 11.106, 11.436], [6.306, 4.375, 6.918], [10.342, 1.697, 0.429], [2.177, 9.513, 8.365], [1.318, 6.321, 8.487]]}}, "structure_relaxed_by_dft": {"cubic_cell_side_angstrom": 11.777, "positions_angstrom": {"Ba": [[11.325, 7.53, 1.875], [5.372, 3.077, 1.133], [6.782, 2.398, 8.568], [11.262, 5.144, 9.949], [9.961, 3.719, 2.006], [7.49, 9.458, 7.777], [0.828, 6.416, 5.951], [8.237, 5.501, 5.394], [7.341, 10.819, 0.127], [1.167, 1.459, 0.851], [3.554, 2.746, 5.175], [5.195, 11.26, 3.177], [0.031, 9.611, 9.677], [4.067, 7.109, 0.076], [9.793, 11.569, 2.474], [1.362, 10.726, 6.097]], "Ge": [[3.769, 9.001, 8.692], [2.154, 4.453, 2.358], [5.157, 5.56, 6.386], [0.201, 1.748, 8.983], [7.152, 7.52, 1.488], [2.898, 3.183, 10.04], [10.621, 3.466, 6.786], [9.047, 7.896, 10.816], [2.949, 5.951, 8.63], [7.65, 5.248, 11.173], [4.822, 8.553, 5.711], [7.775, 8.992, 4.0], [2.725, 8.929, 3.538], [1.688, 9.92, 0.859], [11.754, 1.809, 4.596], [3.257, 0.922, 8.16], [3.771, 6.173, 3.738], [9.751, 1.444, 10.537], [10.22, 8.341, 5.135], [4.022, 11.205, 10.901], [9.01, 0.933, 6.042], [7.285, 2.103, 3.52]], "O": [[7.873, 6.725, 10.141], [3.555, 7.298, 5.287], [3.543, 5.235, 7.116], [0.734, 4.888, 1.467], [3.777, 5.255, 2.047], [6.768, 5.874, 0.88], [5.549, 2.016, 3.746], [5.892, 7.161, 6.438], [11.345, 1.738, 2.924], [3.466, 2.393, 11.426], [10.344, 2.71, 9.4], [0.064, 10.466, 1.078], [3.508, 2.685, 8.45], [2.588, 2.801, 2.573], [8.295, 11.753, 7.248], [4.037, 7.272, 9.063], [11.22, 8.839, 6.451], [6.591, 4.032, 10.583], [11.097, 0.386, 9.794], [8.768, 9.425, 10.049], [1.534, 1.229, 4.958], [4.987, 11.699, 0.442], [9.261, 4.847, 11.641], [7.451, 7.373, 3.228], [0.205, 2.497, 7.374], [8.125, 0.96, 10.3], [4.483, 9.583, 10.231], [1.128, 2.877, 10.076], [1.103, 8.514, 3.89], [4.816, 9.389, 7.323], [3.611, 9.781, 4.829], [6.174, 9.372, 4.881], [4.364, 0.327, 9.42], [1.751, 8.288, 0.316], [11.219, 3.463, 5.079], [8.463, 8.351, 5.627], [3.175, 4.932, 10.082], [9.728, 9.287, 3.712], [8.749, 8.014, 0.821], [10.738, 7.526, 10.788], [1.564, 0.556, 8.545], [8.018, 3.662, 3.691], [2.193, 5.303, 3.995], [10.663, 0.585, 5.448], [8.062, 0.857, 4.561], [3.787, 7.707, 2.778], [7.567, 1.455, 1.908], [5.979, 8.586, 0.845], [10.413, 5.082, 7.295], [7.494, 10.194, 2.755], [9.044, 2.627, 6.672], [2.754, 10.23, 2.269], [3.787, 0.543, 6.602], [4.998, 5.203, 4.6], [10.505, 6.736, 4.476], [2.303, 11.049, 11.339], [6.267, 4.363, 6.908], [10.314, 1.654, 0.382], [2.178, 9.451, 8.309], [1.305, 6.354, 8.499]]}}, "run_times": ["melt and quench on the learned potential PET-MAD-S 1.6 (with VASP's single points, to correct its pressure), 6 runs (98 to 100 atoms): 4,202 to 5,650 s each on 4 vCPUs (Intel Xeon).", "r²SCAN+rVV10 relaxation in VASP, 6 runs (98 to 100 atoms): 1,059 to 5,626 s each on 16 vCPUs (AMD EPYC, Intel Xeon).", "r²SCAN response to a field in VASP, 4 runs (98 to 100 atoms): 2,624 to 6,535 s each on 16 vCPUs (AMD EPYC).", "r²SCAN+rVV10 force constants in VASP, 4 runs (98 to 100 atoms): 1,266 to 2,988 s each on 16 vCPUs (AMD EPYC).", "r²SCAN+rVV10 elastic constants in VASP, 6 runs (98 to 100 atoms): 2,874 to 3,880 s each on 16 vCPUs (AMD EPYC).", "HSE06 levels in VASP, 4 runs (98 to 100 atoms): 425 to 601 s each on 16 vCPUs (AMD EPYC).", "r²SCAN optical spectrum in VASP, 4 runs (98 to 100 atoms): 1,434 to 1,876 s each on 16 vCPUs (AMD EPYC)."]}